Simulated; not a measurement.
{"material": "amorphous SiO₂/largely crystalline HfO₂ with an oxide layer of 50% Ba and 50% Sr", "family": "dipole layers between amorphous silica and largely crystalline hafnia", "design": {"dopant": "Ba", "codopant": "Sr", "share": 50}, "added_cations_1e14_per_cm2": {"Ba": 3.63, "Sr": 3.63}, "method": "Learned potentials made this structure. NEP89 quenched the two films, and PET-MAD relaxed them, and then, with every mass set to 25 u, melted the middle of the stack at 5000 K, held it at 3200 K for 4.5 ps, cooled it to 1400 K in 9 ps and then to 100 K, and relaxed it. r²SCAN at 500 eV (PAW, Γ point, dipole correction) then relaxed it for up to 12 steps, towards 0.12 eV/Å. Atoms tagged 0 stayed where the potentials put them, and those tagged 2 moved as one body. The undoped stacks' and crystalline oxides' values were calculated beforehand in the DFT code, with the same PAW files. A threshold shift is the vacuum step of a blank, which is the same stack with a layer of HfO₂, less this stack's.", "check_against_measurements": "This method missed its check: for six elements, differences between mean shifts were 0.32 V off, where 0.25 was allowed and predicting no change gives 0.44. That supports a large change's direction, and not its size. The other quantities are unchecked. No measured shift was compared for Ba. Measured with Sr alone, in other stacks: the most negative of five caps of unknown dose (Kirsch et al., Applied Physics Letters, 2008), whose shifts were 0.25 to 0.6 V in size (Sivasubramani et al., VLSI Symposium 2007).", "limits": "There is no silicon channel, gate metal or fixed charge, and the layer was put at the interface by hand. The potentials have no explicit long-range electrostatics. PET-MAD's energies favour large dipoles more than r²SCAN's do, so it probably exaggerates differences between layers. The slab's free faces can set its gap. The melt's height is fixed by an assumed volume for each oxide, which the added thickness mostly repeats.", "note": "This is one small glass. Its step scatters from glass to glass by 0.6 to 1.2 V, depending on the layer, so only the mean of many is a prediction. A state's shares are as the DFT code divides it among the atoms, and another division would give other shares.", "zero_of_the_shifts": "The blank only adds HfO₂ to HfO₂, which should shift nothing, yet its vacuum step lies 0.26 ± 0.05 V from that of the stack with no layer, for an unknown cause. So the zero of these shifts is unsure by about that much, and those from the blank were mostly more negative than the measured ones.", "threshold_shift_of_all_cells_V": {"mean": -1.174, "standard_error": 0.09, "cells": 127, "mean_from_the_stack_with_no_layer": -0.912}, "r2SCAN": {"vacuum_step_hafnia_less_silica_eV": 0.184, "slab_gap_eV": 3.632, "highest_filled_state_shares": {"O": 0.94, "Si": 0.0, "Hf": 0.04, "Ba": 0.01, "Sr": 0.01}, "lowest_empty_state_shares": {"O": 0.61, "Si": 0.09, "Hf": 0.09, "Ba": 0.09, "Sr": 0.12}, "threshold_shift_V": -1.685, "largest_force_left_eV_per_angstrom": 0.075, "dopants": {"Ba": {"effective_coordination_number": 5.1, "oxygen_bond_angstrom": 2.662, "share_of_its_oxygens_on_Si": 0.59, "share_of_its_oxygens_on_Hf": 0.5}, "Sr": {"effective_coordination_number": 4.86, "oxygen_bond_angstrom": 2.501, "share_of_its_oxygens_on_Si": 0.35, "share_of_its_oxygens_on_Hf": 0.7}}, "Si_O_Si_bridges": 44, "oxygens_on_one_Si": 8, "O_O_bonds": 0}, "structure_from_the_learned_potentials": {"cell_angstrom": [10.5, 10.5, 29.0], "elements": "O Si O O O O Si O O O Si O O O Si O O Si O Si O Si O O O Si O Si Si O Si Si O O O O Si O O O O O Si O O O O O Si Si Si Si O O O O O O O O Si O O Si Si Si O O Si O Si O O Hf O Hf Hf Hf Hf O Hf O Hf Hf O O Hf O Hf O Hf O Hf O O Hf O O O Hf O Hf O O O O O O O O O O Hf O O O O O O O O O O O Hf Hf Hf O Hf O O Hf O O O O Hf O Hf O Hf O O O O Ba Ba Sr Ba O Sr O O Ba O Sr O O Sr O", "tags": "0101000010011010010001010111010000100011110111101101010110111110100100111122112212211212121122221111122122211221212221111222122111121211122221211111111111111111", "positions_angstrom": [[2.121, 7.28, 5.009], [6.756, 9.093, 9.618], [10.264, 1.556, 7.744], [0.94, 2.09, 12.387], [2.691, 8.242, 7.499], [8.355, 8.876, 6.564], [4.831, 10.38, 5.893], [0.05, 10.174, 5.783], [6.938, 0.55, 12.354], [6.27, 8.581, 8.132], [0.687, 0.964, 6.52], [2.965, 8.73, 10.381], [1.268, 2.703, 9.844], [10.127, 7.461, 5.38], [2.692, 10.191, 13.673], [0.096, 8.623, 7.796], [5.405, 4.219, 6.159], [4.74, 5.483, 9.888], [1.073, 3.748, 7.349], [0.381, 2.865, 8.503], [3.674, 9.359, 5.314], [8.84, 3.78, 10.336], [3.021, 3.514, 5.486], [9.68, 1.487, 14.326], [0.8, 4.905, 5.025], [3.821, 4.188, 12.208], [4.012, 2.804, 13.047], [3.463, 2.585, 14.586], [0.868, 6.426, 5.593], [4.613, 4.108, 10.749], [1.425, 3.586, 5.774], [3.498, 0.993, 8.116], [4.831, 1.484, 5.419], [4.603, 10.494, 7.485], [7.707, 10.4, 9.849], [6.742, 6.724, 6.402], [9.913, 8.779, 6.334], [4.023, 2.496, 7.718], [3.501, 0.711, 9.714], [2.207, 4.264, 11.823], [9.505, 0.358, 11.832], [7.842, 5.042, 10.159], [6.857, 8.356, 6.646], [3.301, 6.179, 9.938], [1.897, 7.116, 12.176], [9.52, 3.653, 8.896], [5.712, 6.437, 10.791], [1.055, 6.288, 7.212], [2.356, 7.255, 10.682], [7.326, 6.386, 10.883], [1.317, 7.613, 8.102], [10.466, 0.98, 13.04], [0.813, 2.128, 5.371], [1.041, 10.245, 13.379], [2.126, 0.716, 7.263], [3.599, 10.329, 12.281], [3.106, 0.955, 14.645], [6.137, 9.443, 5.65], [8.13, 2.399, 10.794], [1.065, 7.282, 9.671], [3.888, 9.988, 10.71], [10.08, 4.113, 11.372], [4.166, 5.437, 13.127], [5.452, 5.758, 6.772], [7.988, 0.81, 11.218], [3.242, 7.932, 5.981], [4.287, 6.706, 6.166], [5.408, 9.407, 10.508], [4.372, 2.923, 6.174], [5.309, 5.519, 8.379], [1.014, 3.311, 11.353], [7.699, 7.858, 10.231], [9.684, 4.41, 18.245], [7.904, 5.792, 18.691], [2.582, 3.416, 21.97], [4.332, 4.83, 22.456], [4.351, 5.784, 18.487], [9.72, 3.001, 19.712], [4.331, 10.078, 22.469], [6.086, 5.942, 22.175], [5.968, 8.438, 19.88], [9.58, 3.413, 21.974], [0.831, 4.828, 22.456], [2.49, 8.935, 19.801], [7.11, 7.683, 14.55], [2.581, 0.69, 22.173], [9.56, 8.522, 19.822], [4.33, 8.704, 23.941], [8.144, 6.041, 14.414], [7.828, 3.455, 23.928], [5.939, 4.471, 16.1], [6.067, 4.218, 18.13], [9.582, 2.162, 23.558], [2.581, 8.664, 21.986], [4.328, 3.458, 23.926], [0.833, 10.076, 22.469], [7.628, 2.036, 19.773], [1.024, 7.445, 19.634], [1.066, 2.165, 19.554], [0.745, 5.837, 18.501], [9.507, 1.784, 18.085], [7.834, 4.828, 22.459], [0.831, 6.262, 23.986], [7.923, 9.867, 20.327], [4.332, 1.019, 23.986], [6.079, 3.418, 21.972], [6.079, 8.666, 21.986], [0.796, 4.59, 20.335], [10.012, 6.568, 14.326], [0.832, 1.018, 23.987], [0.834, 3.457, 23.926], [7.14, 4.218, 14.465], [2.582, 7.409, 23.565], [7.789, 4.542, 20.276], [7.837, 6.262, 23.989], [9.581, 0.685, 22.178], [6.084, 0.691, 22.175], [3.956, 7.431, 19.468], [2.59, 4.667, 18.408], [6.228, 9.629, 18.359], [0.718, 9.826, 20.393], [9.583, 5.94, 22.171], [9.58, 8.662, 21.984], [4.332, 6.264, 23.985], [6.019, 3.187, 19.927], [7.83, 10.076, 22.471], [6.082, 2.166, 23.556], [7.103, 0.854, 16.634], [2.574, 3.302, 19.903], [9.473, 6.974, 18.255], [4.789, 2.786, 15.555], [2.582, 2.167, 23.555], [4.338, 9.788, 20.381], [2.58, 5.943, 22.17], [4.536, 5.754, 16.395], [6.146, 6.857, 18.434], [7.962, 0.526, 18.4], [7.832, 1.017, 23.991], [9.583, 7.409, 23.565], [0.832, 8.704, 23.941], [6.084, 7.411, 23.567], [4.481, 4.713, 20.3], [7.827, 8.702, 23.942], [7.848, 7.33, 20.103], [9.232, 9.498, 18.033], [0.773, 8.828, 16.399], [10.017, 8.061, 12.094], [7.1, 1.716, 14.385], [4.373, 0.612, 17.413], [1.367, 6.425, 16.762], [7.385, 8.313, 16.75], [2.989, 8.833, 14.44], [4.3, 2.24, 19.457], [5.083, 7.833, 13.144], [2.47, 9.609, 17.974], [0.039, 2.869, 16.26], [7.91, 6.394, 12.354], [2.182, 3.42, 15.043], [2.053, 5.922, 14.492], [7.638, 5.727, 16.488]]}, "structure_after_r2SCAN": {"cell_angstrom": [10.5, 10.5, 29.0], "elements": "O Si O O O O Si O O O Si O O O Si O O Si O Si O Si O O O Si O Si Si O Si Si O O O O Si O O O O O Si O O O O O Si Si Si Si O O O O O O O O Si O O Si Si Si O O Si O Si O O Hf O Hf Hf Hf Hf O Hf O Hf Hf O O Hf O Hf O Hf O Hf O O Hf O O O Hf O Hf O O O O O O O O O O Hf O O O O O O O O O O O Hf Hf Hf O Hf O O Hf O O O O Hf O Hf O Hf O O O O Ba Ba Sr Ba O Sr O O Ba O Sr O O Sr O", "tags": "0101000010011010010001010111010000100011110111101101010110111110100100111122112212211212121122221111122122211221212221111222122111121211122221211111111111111111", "positions_angstrom": [[2.121, 7.28, 5.009], [6.78, 9.081, 9.613], [10.264, 1.556, 7.744], [1.02, 2.12, 12.351], [2.691, 8.242, 7.499], [8.355, 8.876, 6.564], [4.831, 10.38, 5.893], [0.05, 10.174, 5.783], [7.027, 0.451, 12.322], [6.27, 8.581, 8.132], [0.687, 0.964, 6.52], [2.914, 8.843, 10.324], [1.28, 2.717, 9.825], [10.127, 7.461, 5.38], [2.765, 10.255, 13.638], [0.096, 8.623, 7.796], [5.405, 4.219, 6.159], [4.754, 5.541, 9.886], [1.073, 3.748, 7.349], [0.381, 2.865, 8.503], [3.674, 9.359, 5.314], [8.827, 3.757, 10.316], [3.021, 3.514, 5.486], [9.696, 1.508, 14.222], [0.8, 4.905, 5.025], [3.795, 4.256, 12.14], [3.971, 2.86, 12.949], [3.448, 2.684, 14.502], [0.868, 6.426, 5.593], [4.584, 4.146, 10.686], [1.425, 3.586, 5.774], [3.498, 0.993, 8.116], [4.831, 1.484, 5.419], [4.603, 10.494, 7.485], [7.738, 10.388, 9.798], [6.742, 6.724, 6.402], [9.913, 8.779, 6.334], [4.023, 2.496, 7.718], [3.547, 0.765, 9.71], [2.186, 4.359, 11.744], [9.598, 0.388, 11.73], [7.823, 5.01, 10.107], [6.857, 8.356, 6.646], [3.358, 6.313, 9.931], [1.951, 7.238, 12.178], [9.517, 3.639, 8.879], [5.76, 6.45, 10.792], [1.055, 6.288, 7.212], [2.374, 7.352, 10.675], [7.373, 6.368, 10.85], [1.317, 7.613, 8.102], [10.528, 1.005, 12.967], [0.813, 2.128, 5.371], [1.107, 10.28, 13.338], [2.126, 0.716, 7.263], [3.676, 10.376, 12.256], [3.122, 1.049, 14.587], [6.137, 9.443, 5.65], [8.11, 2.379, 10.774], [1.079, 7.287, 9.669], [3.92, 10.024, 10.688], [10.062, 4.082, 11.352], [4.204, 5.499, 13.038], [5.452, 5.758, 6.772], [8.046, 0.776, 11.176], [3.242, 7.932, 5.981], [4.287, 6.706, 6.166], [5.42, 9.388, 10.486], [4.372, 2.923, 6.174], [5.309, 5.519, 8.379], [1.026, 3.348, 11.326], [7.732, 7.848, 10.201], [9.692, 4.71, 18.051], [7.901, 6.094, 18.526], [2.572, 3.741, 21.785], [4.322, 5.155, 22.271], [4.319, 6.069, 18.283], [9.704, 3.324, 19.551], [4.322, 10.402, 22.285], [6.076, 6.267, 21.991], [5.941, 8.712, 19.694], [9.571, 3.737, 21.789], [0.822, 5.152, 22.271], [2.474, 9.229, 19.64], [7.438, 7.909, 14.339], [2.572, 1.015, 21.989], [9.565, 8.837, 19.653], [4.321, 9.028, 23.756], [8.252, 6.115, 14.373], [7.818, 3.779, 23.744], [5.939, 4.624, 15.968], [6.028, 4.469, 17.963], [9.573, 2.486, 23.373], [2.571, 8.989, 21.801], [4.318, 3.783, 23.742], [0.823, 10.4, 22.285], [7.605, 2.346, 19.587], [0.996, 7.75, 19.482], [1.037, 2.47, 19.441], [0.742, 6.142, 18.346], [9.512, 2.084, 17.927], [7.824, 5.153, 22.275], [0.821, 6.587, 23.802], [7.933, 10.189, 20.139], [4.322, 1.344, 23.802], [6.069, 3.742, 21.787], [6.069, 8.99, 21.802], [0.79, 4.916, 20.147], [10.147, 6.41, 14.261], [0.822, 1.342, 23.803], [0.825, 3.781, 23.742], [7.23, 4.309, 14.399], [2.572, 7.734, 23.38], [7.792, 4.845, 20.094], [7.827, 6.586, 23.805], [9.572, 1.01, 21.994], [6.074, 1.015, 21.991], [3.922, 7.725, 19.243], [2.577, 4.925, 18.21], [6.265, 9.876, 18.169], [0.703, 10.137, 20.203], [9.573, 6.265, 21.987], [9.57, 8.986, 21.8], [4.322, 6.588, 23.8], [6.001, 3.486, 19.774], [7.82, 10.4, 22.287], [6.072, 2.49, 23.372], [7.104, 1.166, 16.487], [2.556, 3.595, 19.734], [9.476, 7.272, 18.052], [4.787, 2.948, 15.425], [2.573, 2.491, 23.371], [4.338, 10.082, 20.17], [2.571, 6.267, 21.986], [4.562, 5.957, 16.15], [6.124, 7.124, 18.25], [7.977, 0.824, 18.248], [7.822, 1.341, 23.806], [9.574, 7.733, 23.38], [0.822, 9.028, 23.756], [6.074, 7.736, 23.382], [4.47, 5.042, 20.101], [7.817, 9.027, 23.758], [7.84, 7.637, 19.904], [9.24, 9.798, 17.851], [0.795, 9.148, 16.286], [10.038, 8.087, 12.168], [7.104, 1.856, 14.233], [4.401, 0.882, 17.357], [1.519, 6.822, 16.701], [7.447, 8.579, 16.578], [3.108, 8.917, 14.411], [4.284, 2.538, 19.34], [5.207, 7.903, 13.149], [2.444, 9.952, 17.829], [-0.066, 3.132, 16.055], [8.002, 6.34, 12.294], [2.172, 3.525, 14.956], [2.206, 6.076, 14.536], [7.609, 5.953, 16.349]]}, "run_times": ["melt and quench of 2 cells with the learned potential PET-MAD, 64 runs (160 atoms): 2,020 to 5,320 s each on 4 vCPUs (AMD EPYC, Intel Xeon).", "r²SCAN relaxation, 127 runs (160 atoms): 115 to 1,219 s each on 16 vCPUs (AMD EPYC, Intel Xeon).", "HSE06 single point, 4 runs (160 atoms): 393 to 486 s each on 16 vCPUs (AMD EPYC)."]}